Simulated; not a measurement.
{"formula": "Ca4Nb2O9", "space_group": "P2_1/c", "property": "point defect", "of": {"defect": "interstitial O"}, "method": {"name": "HSE06 supercell at one k-point, with the atoms held where r²SCAN left them after a search in PBEsol, and corrected for its size", "program": "VASP 6.6.1, with our DFT code for the band gap and the permittivities, and pydefect 0.10.1 for the correction", "known_error": "This sort of defect wasn't checked systematically, but donors' levels deeper than 0.1 eV were 0.3 eV from measured ones on average, and anion vacancies' 0.5 eV."}, "notes": ["Charges from +4 to −2 were calculated, in a supercell of 120 atoms whose images lie 11.0 Å apart. There, at one mean-value k-point, away from Γ, VASP relaxed 22 defect structures with PBEsol, and then, with r²SCAN, the best at each charge that the defect held. A relaxation stops, often at its first step in the second functional, once it is predicted to gain under 4 meV more in the first or 8 meV in the second, and that gain is counted. One that runs out of steps may have up to 50 meV left. The size correction (after Kumagai and Oba) uses a static permittivity of 21 to 51 by axis.", "Only its likeliest places were calculated, so a lower one may have been missed.", "The remaining notes are on the crystal's structure and ground state.", "In a wide-gap oxide of Ti, V, Nb, Ta, Mo or W, the gap in r²SCAN is typically 0 to 15% below the measured edge of absorption, by our tests."], "caution": "Some of these results are doubtful; see the notes after them.", "structure": {"cell": {"a": 9.82, "b": 5.522, "c": 17.049, "beta": 123.98}, "sites": [["Ca", "2a", 0, 0, 0], ["Ca", "2d", 0.5, 0, 0.5], ["Ca", "4e", 0.0449, 0.0204, 0.3917], ["Ca", "4e", 0.2865, 0.5022, 0.7705], ["Ca", "4e", 0.3776, 0.0165, 0.0738], ["Nb", "4e", 0.1768, 0.5103, 0.3371], ["Nb", "4e", 0.3301, 0.5082, 0.1621], ["O", "4e", 0.0474, 0.7005, 0.7502], ["O", "4e", 0.1244, 0.616, 0.4246], ["O", "4e", 0.1714, 0.1699, 0.5515], ["O", "4e", 0.1995, 0.7019, 0.6291], ["O", "4e", 0.2232, 0.0926, 0.7342], ["O", "4e", 0.2636, 0.2096, 0.4026], ["O", "4e", 0.3798, 0.6778, 0.3989], ["O", "4e", 0.4435, 0.6183, 0.1066], ["O", "4e", 0.479, 0.2133, 0.2175]], "relaxed_in": "r²SCAN", "starting_structure": "a calculated one from the Materials Project"}, "values": {"stable_charges": null, "transition_levels": null}, "ground_state": {"method": "r²SCAN", "program": "our DFT code", "energy_above_hull_meV_per_atom": 0, "magnetic_order": "none"}, "notes_on_the_results": {"notes": ["VASP then ran HSE06 on seven of the defect's structures and on the perfect cell, with the atoms held. Those are the states that were stable in r²SCAN or might become so, and the hybrid hasn't tested any other charge. The valence-band top is the perfect cell's highest level, moved by r²SCAN's step from its k-point to the true top, and the gap of 4.9 eV is HSE06's by our DFT code.", "Its levels in HSE06 aren't settled, since not every run finished soundly.", "Counting from the valence-band top, the study from r²SCAN's energies, in the same gap, has (+2/0) at 1.23 eV; (0/−2) at 2.68 eV. Not all of that study's levels are settled.", "These further numbers aren't settled. By HSE06's own states, at +3, +2, +1, 0, −1 and −2, (+2/0) lies 1.36 eV above the valence-band top, and (0/−2) lies 2.12 eV below the conduction-band bottom."]}, "run_times": {"this_property": ["Our DFT code, r²SCAN single point (60 atoms, 16 k-points): 16 s on 16 vCPUs (AMD EPYC).", "Our DFT code, HSE06 single point with band energies (60 atoms, 8 k-points, bands at 4 k-points): 5.8 min on 32 vCPUs (AMD EPYC).", "Our DFT code, r²SCAN single point with band energies (60 atoms, 30 k-points, bands at 4 k-points): 19 s on 16 vCPUs (AMD EPYC).", "Our DFT code, r²SCAN DFPT Γ-point phonons, permittivity and Born charges with their ground state (60 atoms, 16 k-points, further k-points of its own for the field's response): 6.7 min on 16 vCPUs (AMD EPYC).", "pydefect, finite-size charge corrections, 28 runs: 2 to 4 s each on 4 vCPUs (AMD EPYC), summing to 82 s.", "Its runs, timed or not, include those on the perfect crystal, and the semilocal search for the defect's structures."]}}